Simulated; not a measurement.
{"formula": "CoC2O4·2H2O", "space_group": "C2/c", "property": "refractive index and optical absorption", "method": {"name": "r²SCAN+U+rVV10 by independent particles, moved to HSE06's gap, without excitons, local fields, phonons or spin–orbit coupling", "program": "dft", "known_error": "We have no test on magnets, and in our tests on 54 other crystals with direct gaps over 1.2 eV, it missed the refractive index measured below the gap by 3% on average."}, "notes": ["In a magnet one shift for all transitions is crude, and those within an ion's own shell, which colour many such crystals, are missing. Local fields would lower the index and the absorption most for light polarised perpendicular to its chains.", "The onsets share the error of HSE06's gap. In our tests on 44 magnetic insulators of 3d metals, HSE06 missed the measured gap, mostly an edge of absorption, by 0.7 eV on average, and was usually too wide.", "The remaining notes are on the crystal's structure and ground state.", "In our tests on oxides, the gap in r²SCAN with a U missed measured ones by 0.5 eV on average, and was about as often too wide as too narrow.", "r²SCAN+U+rVV10 can choose the wrong magnetic order, or give one to a crystal that really has none."], "structure": {"cell": {"a": 11.061, "b": 5.441, "c": 9.382, "beta": 124.47}, "sites": [["Co", "4e", 0, 0.0605, 0.25], ["H", "8f", 0.1681, 0.1531, 0.1434], ["H", "8f", 0.2307, 0.3784, 0.6522], ["C", "8f", 0.0511, 0.4382, 0.8505], ["O", "8f", 0.0885, 0.3565, 0.4247], ["O", "8f", 0.0888, 0.2327, 0.9235], ["O", "8f", 0.1837, 0.0559, 0.2403]], "relaxed_in": "r²SCAN+U+rVV10 (U = 2.3 eV on Co)", "starting_structure": "a measured one from the Crystallography Open Database"}, "values": {"refractive_index_at_long_wavelengths": 1.64, "electronic_permittivity": 2.7, "refractive_index_at_589_nm": 1.67, "refractive_index_at_589_nm_by_polarisation": {"at 3° from a": 1.52, "nearly perpendicular to the ab plane": 1.64, "along b": 1.82}, "birefringence_at_long_wavelengths": 0.284, "birefringence_at_589_nm": 0.307, "abbe_number": 42, "onset_of_direct_absorption_at_1_per_μm_eV": 4.16, "onset_above_band_gap_eV": 0.09, "onset_of_direct_absorption_at_10_per_μm_eV": 5.83, "direct_absorption_at_589_nm_per_μm": 0, "efficiency_of_an_ideal_solar_cell_0.5_μm_thick_by_direct_absorption_percent": 0.0}, "ground_state": {"method": "r²SCAN+U+rVV10", "program": "dft", "energy_above_hull_meV_per_atom": 41, "magnetic_order": "antiferromagnetic"}, "notes_on_the_results": {"notes": ["Every transition is moved up by 1.02 eV, which makes the least direct gap 4.09 eV, as in HSE06. The band gap in HSE06 is 4.07 eV, and without phonons nothing is absorbed between the two.", "The transition across r²SCAN+U+rVV10's least direct gap is weak: its Kane energy 2|p|²/m is 0.05 eV, as a mean over polarisations. No transition at that point up to 3.0 eV higher has a mean Kane energy of 1 eV.", "Some polarisation reaches 1 per μm at 4.10 eV, and at 4.63 eV all of them do, a spread of 0.53 eV. The first polarisation lies along b and the last nearly perpendicular to the ab plane, 83° apart.", "Up to 11 eV, the mean ε₂, smoothed, has 7 peaks, of which the lowest in energy and the most prominent are 0.29 at 4.5 eV, 2.2 at 6.3 eV, 0.97 at 8.0 eV and 2.4 at 10.0 eV.", "The remaining notes are on the crystal's structure and ground state.", "Its volume ends 6% smaller than in the measured structure from which it began. The calculation leaves out thermal and zero-point expansion."]}, "run_times": {"this_property": ["HSE06 single point with band energies (52 atoms, 12 k-points, bands at 6 k-points, spin-polarised): 3.2 min on 16 vCPUs (AMD EPYC).", "r²SCAN+U+rVV10 single point with independent-particle optics, 2 runs (52 atoms, 96 k-points, spin-polarised): 7.0 min (1 k-point for the optics, 91 empty bands) and 97 min (139 empty bands) on 16 vCPUs (AMD EPYC).", "Together these used 29 vCPU-hours."]}}